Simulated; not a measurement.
{"formula": "CaNiOs2O8", "space_group": "Cmmm", "property": "Mössbauer parameters", "of": {"nucleus": "189Os"}, "method": {"name": "r²SCAN", "program": "dft", "known_error": "These runs use the DFT code's usual PAW data, as the ground state did."}, "notes": ["The parameters are for atoms at rest. Velocities are for the γ ray of 36.2 keV. They are calculated without the U, on the structure and in the magnetic order that r²SCAN+U gave. The coupling is eQVzz, for the ground level's tabulated quadrupole moment Q of +860 mb (Stone, IAEA, INDC(NDS)-0833, 2021).", "The hyperfine field rests on the calculated magnetic order, leaves out its orbital and dipolar parts, which can be as large, and isn't given as a value. It has hardly been tested at this nucleus, and may be several times off.", "The isomer shift is against a source of ¹⁸⁹Ir, from the density at the nucleus by a straight line that is fitted to the measured shifts of 5 sites. So few sites, none of them in an alloy, make the known error itself unsure, and three of them are complex ions, which we calculated in salts of our own choice. We haven't compared this nucleus's calculated couplings with measured ones.", "Spin–orbit coupling is left out, which can move the gradients at and beside Os. In our tests it moved some heavy elements' by next to nothing, and Bi's in Bi₂Se₃ by over half.", "The gradients are those of the magnetic state, whose order, uneven filling of the orbitals or slight distortion can give a site a gradient or an asymmetry that the structure's symmetry forbids.", "The remaining notes are on the crystal's structure and ground state.", "r²SCAN+U can choose the wrong magnetic order, or give one to a crystal that really has none."], "caution": "Some of these results are doubtful; see the notes after them.", "structure": {"cell": {"a": 6.537, "b": 6.793, "c": 6.268}, "sites": [["Ca", "2a", 0, 0, 0], ["Ni", "2d", 0, 0, 0.5], ["Os", "4l", 0, 0.5, 0.257], ["O", "4i", 0, 0.3296, 0], ["O", "4j", 0, 0.3097, 0.5], ["O", "8o", 0.2245, 0, 0.2734]], "relaxed_in": "r²SCAN+U (U = 2.4 eV on Ni)", "starting_structure": "a calculated one from the Alexandria database"}, "values": {"sites": {"Os": {"isomer_shift_mm_per_s": -1.08, "quadrupole_coupling_mm_per_s": 12.67, "Vzz_1e21_V_per_m2": 17.8, "asymmetry": 0.12, "Vzz_axis": "along b", "contact_hyperfine_field_T": null}}}, "ground_state": {"method": "r²SCAN+U", "program": "dft", "energy_above_hull_meV_per_atom": 58, "magnetic_order": "antiferromagnetic"}, "notes_on_the_results": {"notes": ["At Os, a coarser mesh of k-points changes the quadrupole coupling by 0.67 mm/s.", "At Os the calculation gives a contact hyperfine field of size 7.8 T.", "By Löwdin's projections in the DFT code, Os's d orbitals hold 5.66 electrons, and dxy + dx²−y² − (dxz + dyz)/2 − dz² is −0.40, with z along the axis of Vzz. These counts move charge from anions to cations, so they compare only between sites with like neighbours, and to about 0.03 electron. A positive imbalance makes Vzz more positive, but uneven p orbitals, which aren't counted, often outweigh it.", "The remaining notes are on the crystal's structure and ground state.", "The electrons with a U may settle in several states, and this is the lowest that a search found in this cell.", "The crystal comes out as a metal with its U, which suits insulators: a U favours moments, and an order of charges or orbitals that would open a gap can be missed."]}, "run_times": {"this_property": ["r²SCAN single point with electric field gradients (24 atoms, 686 k-points, spin-polarised): 38 s on 16 vCPUs (Intel Xeon).", "r²SCAN single point with electric field gradients on a coarser k-mesh as a check (24 atoms, 336 k-points, spin-polarised): 82 s on 16 vCPUs (Intel Xeon).", "r²SCAN single point (24 atoms, 36 k-points, spin-polarised): 2.2 min on 4 vCPUs (Intel Xeon).", "r²SCAN single point, 2 runs (24 atoms, 336 k-points, spin-polarised): 74 s to 2.0 min each on 16 vCPUs (Intel Xeon).", "Together these used 92 vCPU-minutes."]}}